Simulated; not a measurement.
{"formula": "LiSr3Be3(BO3)3F4", "space_group": "R3m", "property": "refractive index and optical absorption", "method": {"name": "r²SCAN by independent particles, moved to HSE06's gap, without excitons, local fields, phonons or spin–orbit coupling", "program": "dft", "known_error": "In our tests on 54 crystals with direct gaps over 1.2 eV, it missed the refractive index measured below the gap by 3% on average, while Abbe numbers were about a quarter too high, and absorption near the edge was often only half the measured."}, "notes": ["The onsets share the error of HSE06's gap. In our tests on 19 crystals other than halides to which it gave over 6 eV, HSE06 missed the measured gap, mostly an edge of absorption, by 0.65 eV on average, and was usually too narrow.", "The remaining notes are on the crystal's structure and ground state.", "The gap in r²SCAN is typically 20 to 30% too narrow, by our tests."], "structure": {"cell": {"a": 10.45, "c": 8.321}, "sites": [["Li", "3a", 0, 0, -0.0008], ["Sr", "9b", 0.1329, 0.8671, 0.7229], ["Be", "9b", 0.2427, 0.7573, 0.0248], ["B", "9b", 0.1569, 0.8431, 0.2509], ["O", "9b", 0.2315, 0.7685, 0.2139], ["O", "18c", 0.0066, 0.2449, 0.2705], ["F", "3a", 0, 0, 0.3261], ["F", "9b", 0.2449, 0.7551, 0.562]], "relaxed_in": "r²SCAN", "starting_structure": "a calculated one from the Materials Cloud three-dimensional crystals database, as copied in the data set Massive Atomic Diversity"}, "values": {"refractive_index_at_long_wavelengths": 1.57, "electronic_permittivity": 2.46, "refractive_index_at_589_nm": 1.58, "refractive_index_at_589_nm_by_polarisation": {"across c": 1.59, "along c": 1.55}, "birefringence_at_long_wavelengths": 0.041, "birefringence_at_589_nm": 0.042, "abbe_number": 81, "onset_of_direct_absorption_at_1_per_μm_eV": 7.81, "onset_above_band_gap_eV": 1.02, "onset_of_direct_absorption_at_10_per_μm_eV": 8.59, "direct_absorption_at_589_nm_per_μm": 0, "efficiency_of_an_ideal_solar_cell_0.5_μm_thick_by_direct_absorption_percent": 0.0}, "ground_state": {"method": "r²SCAN", "program": "dft", "energy_above_hull_meV_per_atom": 50, "magnetic_order": "none"}, "notes_on_the_results": {"notes": ["Every transition is moved up by 1.11 eV, which makes the least direct gap 6.84 eV, as in HSE06. The band gap in HSE06 is 6.79 eV, and without phonons nothing is absorbed between the two.", "The transition across r²SCAN's least direct gap, at Γ, is forbidden or nearly so: its Kane energy 2|p|²/m is under 0.01 eV. The first transition at that point whose mean Kane energy is 1 eV or more lies 0.96 eV higher.", "Direct absorption that is under 1 per μm, but can still matter in a thick piece, begins at the least direct gap of 6.84 eV.", "Some polarisation reaches 1 per μm at 7.79 eV, and at 8.37 eV all of them do, a spread of 0.58 eV. By axis, it is first reached at 7.79 eV across c and 8.37 eV along c.", "Up to 14 eV, the mean ε₂, smoothed, has a peak of 2.8 at 11.9 eV."]}, "run_times": {"this_property": ["HSE06 single point with band energies (23 atoms, 3×3×3 k-mesh, bands at 3 k-points): 29 s on 16 vCPUs (AMD EPYC).", "r²SCAN single point with independent-particle optics, 2 runs (23 atoms, 80 k-points): 23 s (1 k-point for the optics, 59 empty bands) and 4.6 min (80 empty bands) on 4 vCPUs (AMD EPYC).", "Together these used 28 vCPU-minutes."]}}